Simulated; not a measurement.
{"formula": "SnGeVO6", "space_group": "P4_2nm", "property": "lattice thermal conductivity", "of": {"temperature_K": 600}, "method": {"name": "the phonons' Boltzmann equation with three-phonon, four-phonon and isotope scattering but none by spins, and wave-like tunnelling between branches, on forces from r²SCAN+U", "program": "The DFT code, phono3py 4.13 and FourPhonon 1.3, with our own scripts for the force constants", "known_error": "In our test of r²SCAN near 300 K on 44 crystals that are bonded in three dimensions, it lay typically 13% above single crystals' measured values and 50% above polycrystals', and one in ten was off by a factor of 2. None of those was a metal or a magnet, or held hydrogen."}, "notes": ["Sn and Ge are ordered here on sites with like surroundings, over which a real sample may mix them at random. The conductivity is the ordered model's. Scattering by disorder is left out, so the disordered alloy's may be several times lower, above all where it mixes unlike masses.", "The conductivity is a mean over directions, for the perfect lattice as it is at 0 K, whether or not that survives to this temperature.", "The force constants were fitted to the forces in 78 randomly displaced supercells, with Born charges found by perturbation theory with PBEsol+U, on the crystal as relaxed in that, with a U of 2.4 eV on V.", "The forces are those of the antiferromagnetic state that was calculated, at 0 K. Heat that the spins carry is left out, and so is their scattering of phonons. That scattering would lower the lattice's part, above all where the spins are disordered. In our test at 300 K, MnF₂, MnO and MnTe, and NiO and Fe₂O₃ with a U, came out at 0.7 to 1.4 times their measured conductivities, but Cr₂O₃ at 3.4 times.", "The strongest bonds set the cubic forces' share, which says little of a loosely held atom.", "The carriers' medians are weighted by the heat that each mode carries, and that of the free path needn't be the product of the other two. These medians follow whichever modes still carry the heat, so more scattering can raise them.", "Branches are counted from the lowest at each wavevector.", "The phonons' mesh has 405 wavevectors, and a listed mode's share of the heat is that of all its equivalent wavevectors together. The modes nearest Γ also stand for the longer waves that the mesh misses, so their shares, and those of the lowest frequencies, depend on the mesh.", "Tunnelling between branches is in the conductivity, and is left out of the shares of the heat and of the medians.", "The heat capacity and the diffusivity too are the vibrations' alone.", "Wavevectors q are in the reciprocal axes of the conventional cell.", "The values leave out spin–orbit coupling.", "The remaining notes are on the crystal's structure and ground state.", "r²SCAN+U can choose the wrong magnetic order, or give one to a crystal that really has none.", "A U can give moments to a compound with one d electron that really has none, as it does the metal SrVO₃, and VO₂, whose ions really pair."], "values": {"conductivity_W_per_m_K": 7.5, "conductivity_by_axis_W_per_m_K": {"a": 7.0, "b": 7.0, "c": 8.5}, "isotopically_pure_conductivity_W_per_m_K": 7.6, "conductivity_in_100_nm_grains_W_per_m_K": 5.7, "conductivity_by_axis_within_one_100_nm_grain_W_per_m_K": {"a": 5.5, "b": 5.5, "c": 6.0}, "frequency_below_which_heat_is_carried_in_100_nm_grains_cm-1": {"50%": 115, "90%": 298}, "percent_of_heat_by_the_lowest_three_branches_in_100_nm_grains": 57, "lattice_thermal_diffusivity_mm2_per_s": 2.1, "isochoric_heat_capacity_MJ_per_m3_K": 3.63, "heat_carriers": {"median_free_path_nm": 21, "median_speed_km_per_s": 4.0, "median_lifetime_ps": 4.2, "percent_of_heat_capacity_that_carries_half_the_heat": 0.8}, "frequency_below_which_heat_is_carried_cm-1": {"50%": 93, "90%": 264}, "percent_of_heat_by_frequency_cm-1": {"0 to 50": 16, "50 to 100": 37, "100 to 150": 22, "150 to 200": 9, "200 to 250": 5, "250 to 300": 4, "300 to 350": 2, "over 350": 5}, "percent_of_heat_by_branch": {"1": 28, "2": 19, "3": 21, "4": 4, "5": 6, "6": 2, "7 to 54": 20}, "modes_that_carry_the_most_heat": [{"branch": 3, "at": "q = (1/9, 0, 1/5)", "equivalent_wavevectors": 8, "frequency_cm-1": 90, "speed_km_per_s": 7.9, "lifetime_ps": 8.2, "percent_of_heat": 5.4}, {"branch": 3, "at": "q = (0, 0, 1/5)", "equivalent_wavevectors": 2, "frequency_cm-1": 66, "speed_km_per_s": 8.8, "lifetime_ps": 25, "percent_of_heat": 5.3}, {"branch": 1, "at": "q = (1/9, 0, 0)", "equivalent_wavevectors": 4, "frequency_cm-1": 37, "speed_km_per_s": 4.5, "lifetime_ps": 36, "percent_of_heat": 4.5}, {"branch": 3, "at": "q = (1/9, 0, 0)", "equivalent_wavevectors": 4, "frequency_cm-1": 59, "speed_km_per_s": 7.1, "lifetime_ps": 12, "percent_of_heat": 3.7}, {"branch": 1, "at": "q = (1/9, 0, 1/5)", "equivalent_wavevectors": 8, "frequency_cm-1": 46, "speed_km_per_s": 4.1, "lifetime_ps": 17, "percent_of_heat": 3.0}, {"branch": 1, "at": "q = (0, 0, 1/5)", "equivalent_wavevectors": 2, "frequency_cm-1": 33, "speed_km_per_s": 4.4, "lifetime_ps": 42, "percent_of_heat": 2.3}, {"branch": 2, "at": "q = (0, 0, 1/5)", "equivalent_wavevectors": 2, "frequency_cm-1": 33, "speed_km_per_s": 4.4, "lifetime_ps": 42, "percent_of_heat": 2.3}, {"branch": 2, "at": "q = (1/9, 0, 1/5)", "equivalent_wavevectors": 8, "frequency_cm-1": 59, "speed_km_per_s": 5.3, "lifetime_ps": 7.3, "percent_of_heat": 2.1}], "heat_capacity_weighted_anharmonic_linewidth_percent_of_frequency": 3.1, "cubic_forces_at_classical_thermal_displacements_percent_of_harmonic": 17, "four_phonon_percent_of_heat_carrying_phonons_scattering": 6, "tunnelling_percent_of_conductivity": 12}, "structure": {"cell": {"a": 4.534, "c": 9.077}, "sites": [["Sn", "2a", 0, 0, 0], ["Ge", "2a", 0, 0, 0.3342], ["V", "2a", 0, 0, 0.6663], ["O", "4c", 0.1835, 0.1835, 0.4981], ["O", "4c", 0.2012, 0.2012, 0.178], ["O", "4c", 0.2051, 0.2051, 0.8273]], "relaxed_in": "r²SCAN+U (U = 1 eV on V)", "starting_structure": "a calculated one from the Alexandria database"}, "ground_state": {"method": "r²SCAN+U", "program": "dft", "energy_above_hull_meV_per_atom": 24, "magnetic_order": "antiferromagnetic"}, "notes_on_the_results": {"notes": ["The conductivity would be 6% higher without four-phonon scattering, and 1% higher in the relaxation-time approximation.", "Our own correction for the longest sound waves, which phono3py's mesh samples poorly, gives 13% of the conductivity.", "The grains' walls are taken to scatter every phonon. The conductivity in grains includes 0.89 W/(m K) of tunnelling, which was calculated again with the walls' scattering added to the modes' widths. The values by axis within one grain include tunnelling.", "Tunnelling isn't calculated again for the mean values without four-phonon scattering and with one isotope of each element, but is held at 0.89 W/(m K).", "By the fitted force constants, the lowest optical mode at Γ is 123 cm⁻¹, moving the atoms mostly perpendicular to c, with 79% of its kinetic energy on Sn; and the lowest mode of the waves that double the cell, at Z, is 76 cm⁻¹, moving the atoms mostly perpendicular to c, with 46% of its kinetic energy on Sn, 20% on O, 19% on Ge and 14% on V. A mode can be low because its atoms are heavy, so these shares needn't show which atom is held most loosely.", "A separate calculation of its harmonic spectrum, by frozen waves, found no imaginary mode at its own wavevectors."]}, "run_times": {"this_property": ["Drawing of randomly displaced supercells: 3 s on 4 vCPUs (Intel Xeon).", "r²SCAN+U single point, 82 runs (spin-polarised): from 20 s (54 atoms, 12 k-points) to 2.4 min (90 atoms, 3×3×3 k-mesh) on 16 vCPUs (AMD EPYC), summing to 57 min.", "PBEsol+U single point, 5 runs (18 atoms, spin-polarised): from 12 s (32 k-points, light settings) to 32 s (192 k-points) on 4 vCPUs (AMD EPYC), summing to 96 s.", "PBEsol+U search for the lowest filling of the orbitals, 2 runs (18 atoms, 16 k-points, spin-polarised, light settings): 8 to 16 s each on 4 vCPUs (AMD EPYC).", "PBEsol+U relaxation (18 atoms, 75 k-points, spin-polarised, 6 steps): 16 s on 16 vCPUs (AMD EPYC).", "PBEsol+U single point with band energies, 3 runs (18 atoms, 192 k-points, spin-polarised): from 18 s (bands at 40 k-points) to 22 s (bands at 88 k-points) on 16 vCPUs (AMD EPYC), summing to 61 s.", "PBEsol+U DFPT permittivity and Born charges with their ground state (18 atoms, 72 k-points, further k-points of its own for the field's response, spin-polarised): 43 s on 16 vCPUs (AMD EPYC).", "phono3py and FourPhonon, phonon Boltzmann transport with three-phonon scattering and randomly sampled four-phonon processes, after a fit of force constants to given forces (18 atoms, 405 three-phonon q-points): 2.4 min on 16 vCPUs (AMD EPYC).", "Together these used 17 vCPU-hours."]}}